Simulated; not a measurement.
{"formula": "CoGaAl2", "space_group": "Cmcm", "property": "magnetic ground state among collinear orders", "method": {"name": "r²SCAN", "program": "dft", "known_error": "On metals of V to Ni other than oxides and halides in our tests, it told rightly whether a magnet has a net moment or is an antiferromagnet in 82 of 96, made strong magnets' net moments 14% too large on average, and gave moments to 13 of 22 that have no magnetic order. Its competing phases and elements may have used one too. Put on one zero, their energies agreed within 0.13 meV per atom in nine of ten, but about one magnetic run in fifty ended in another state."}, "notes": ["The moments are spins alone, and a site's is that within a sphere whose radius is about 0.4 of its atom's shortest bond.", "r²SCAN puts the magnetic metals Cr, Fe and Co too low in energy beside many of their compounds, so one that has been made can seem unstable, most of all where that element is among its competing phases.", "r²SCAN can give a metal moments that are too large, or that the real one lacks, and can choose the wrong order."], "caution": "Some of these results are doubtful; see the notes after them.", "values": {"magnetic_order": "antiferromagnetic", "kind_of_order_is_decided_in_this_method": true, "net_moment_μB_per_formula_unit": 0.0, "site_moments_μB": {"Co": [0.59, -0.59]}, "list_of_orders": [{"order": "the ground state's order (spins opposed in all of the Co–Co pairs at 4.31 Å and none at 4.82 Å)", "energy_meV_per_magnetic_atom": -7.8}, {"order": "spins opposed in half of the Co–Co pairs at 4.31 Å and none at 4.82 Å", "energy_meV_per_magnetic_atom": -1.8}, {"order": "spins opposed in none of the Co–Co pairs at 4.31 Å and all at 4.82 Å", "energy_meV_per_magnetic_atom": -0.1}, {"order": "parallel spins", "energy_meV_per_magnetic_atom": 0}]}, "structure": {"cell": {"a": 2.981, "b": 9.181, "c": 8.095}, "sites": [["Co", "4c", 0, 0.2416, 0.25], ["Ga", "4c", 0, 0.957, 0.25], ["Al", "8f", 0, 0.3613, 0.5431]], "relaxed_in": "r²SCAN", "starting_structure": "a calculated one from the Alexandria database"}, "ground_state": {"method": "r²SCAN", "program": "dft", "energy_above_hull_meV_per_atom": 98}, "notes_on_the_results": {"notes": ["By their coarse meshes of k-points, the list's energies can be several meV off.", "Spins are parallel out to 2.98 Å, and opposed in all of the Co–Co pairs at 4.32 Å and in none at 4.83 Å. The spins form alternating (001) layers, 4.0 Å apart.", "This is the lowest state found from 13 collinear starts. The list's distances and energies, per Co, are from rougher runs with fewer k-points, on the structure relaxed from parallel spins. With the two compared states relaxed and with the full k-points, this state lies 11.1 meV per Co below parallel spins. The list leaves out further states, from +2.7 up."]}}